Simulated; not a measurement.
{"formula": "TiBe2", "space_group": "Fd-3m", "property": "electric field gradients and quadrupole couplings", "method": {"name": "r²SCAN", "program": "dft", "known_error": "In our tests on 74 crystals, none a known magnet or with a U, 83 quadrupole couplings lay typically 10% from the measured ones, but small ones can be far off, and in four salts with nearly degenerate d orbitals Fe's Mössbauer splittings were mostly 1.6 to 3 times too large."}, "notes": ["The gradients are for atoms at rest. Vzz is the tensor's principal value of largest size. A coupling is the size of eQVzz/h, for the isotope's tabulated quadrupole moment Q (Stone, IAEA, INDC(NDS)-0833, 2021).", "The gradients are those of the magnetic state, whose order, uneven filling of the orbitals or slight distortion can give a site a gradient or an asymmetry that the structure's symmetry forbids. Where it makes a site's atoms differ, the largest is given. An NQR line leaves out the hyperfine field of that order, which would split it.", "The remaining notes are on the crystal's structure and ground state.", "r²SCAN can give a metal moments that are too large, or that the real one lacks, and can choose the wrong order."], "values": {"sites": {"Ti": {"Vzz_1e21_V_per_m2": 0.0}, "Be": {"Vzz_1e21_V_per_m2": 0.19, "asymmetry": 0.0, "Vzz_axis": "along ⟨111⟩", "isotope": "9Be", "quadrupole_coupling_size_MHz": 0.245, "highest_NQR_line_MHz": 0.123}}}, "structure": {"origin_choice": 2, "cell": {"a": 6.432}, "sites": [["Ti", "8a", 0.125, 0.125, 0.125], ["Be", "16d", 0.5, 0.5, 0.5]], "relaxed_in": "r²SCAN", "starting_structure": "a calculated one from the Materials Project"}, "ground_state": {"method": "r²SCAN", "program": "dft", "energy_above_hull_meV_per_atom": 0, "magnetic_order": "ferromagnetic"}, "notes_on_the_results": {"notes": ["Among the atoms of Be, Vzz lies along 4 different directions."]}, "run_times": {"this_property": ["r²SCAN single point with electric field gradients, 2 runs (6 atoms, spin-polarised): 18 s (14×14×14 k-mesh) and 30 s (18×18×18 k-mesh) on 4 vCPUs (AMD EPYC)."]}}